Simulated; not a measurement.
{"formula": "C14H11FN2OS", "space_group": "P-1", "property": "spin–orbit splittings at the band edges", "method": {"name": "r²SCAN with spin–orbit coupling", "program": "dft", "known_error": "In our tests on 11 semiconductors with no atom heavier than tellurium, r²SCAN's split-off energies were typically 5% under the measured ones (in Carrier and Wei, arXiv:cond-mat/0403409), while its gaps are usually too narrow, and its spin splittings have had only one test against measurement (Sakano et al., arXiv:1205.3005)."}, "notes": ["The bands, and so the gap, were made self-consistent with spin–orbit coupling, with no atom moved.", "The crystal has an inversion, which with time reversal keeps every level twofold, so no band's spins are split.", "Coordinates of k are in the reciprocal axes of the conventional cell.", "The remaining notes are on the crystal's structure and ground state.", "In a crystal of molecules, the gap in r²SCAN+rVV10 was typically 35 to 45% narrower than by G₀W₀ in our tests."], "caution": "The crystal's structure or ground state is in some doubt; see the notes after the results.", "structure": {"cell": {"a": 5.309, "b": 9.757, "c": 12.192, "alpha": 87.42, "beta": 92.7, "gamma": 94.33}, "sites": [["C", "2i", 0.0133, 0.2392, 0.3807], ["C", "2i", 0.0314, 0.0273, 0.6962], ["C", "2i", 0.0651, 0.7324, -0.0042], ["C", "2i", 0.0631, 0.3984, 0.8413], ["C", "2i", 0.1078, 0.3586, 0.9514], ["C", "2i", 0.1555, 0.6525, 0.2157], ["C", "2i", 0.1583, 0.0666, 0.2668], ["C", "2i", 0.1726, 0.8574, 0.5842], ["C", "2i", 0.1825, 0.1996, 0.3059], ["C", "2i", 0.2, 0.99, 0.6208], ["C", "2i", 0.2839, 0.7834, 0.0521], ["C", "2i", 0.3277, 0.743, 0.1618], ["C", "2i", 0.3374, 0.4952, 0.6941], ["C", "2i", 0.3866, 0.2957, 0.2621], ["H", "2i", 0.0199, 0.3423, 0.4106], ["H", "2i", 0.0281, 0.7638, 0.9106], ["H", "2i", 0.0472, 0.1314, 0.7244], ["H", "2i", 0.1902, 0.6228, 0.3012], ["H", "2i", 0.2787, 0.3979, 0.9951], ["H", "2i", 0.2898, 0.0381, 0.2081], ["H", "2i", 0.3203, 0.5728, 0.8415], ["H", "2i", 0.3482, 0.0622, 0.5903], ["H", "2i", 0.4209, 0.8522, 0.01], ["H", "2i", 0.4213, 0.399, 0.4079], ["H", "2i", 0.4984, 0.7809, 0.2066], ["O", "2i", 0.4666, 0.282, 0.1704], ["N", "2i", 0.2409, 0.4958, 0.7935], ["N", "2i", 0.4807, 0.3988, 0.3294], ["S", "2i", 0.2634, 0.3785, 0.5995], ["F", "2i", 0.3348, 0.8196, 0.5112]], "relaxed_in": "r²SCAN+rVV10", "starting_structure": "a measured one from the Crystallography Open Database"}, "values": {"r²SCAN_gap_without_the_coupling_eV": 2.48, "r²SCAN_gap_with_the_coupling_eV": 2.48, "valence_top_at": "zone-boundary point k = (0.5, −0.5, 0)", "conduction_bottom_at": "zone-boundary point k = (0.5, 0, −0.5)", "valence_spin_splitting_meV": 0, "valence_spin_splitting_coefficient_α_eV_Å": 0, "conduction_spin_splitting_meV": 0, "conduction_spin_splitting_coefficient_α_eV_Å": 0}, "ground_state": {"method": "r²SCAN+rVV10", "program": "dft", "energy_above_hull_meV_per_atom": 234, "magnetic_order": "none"}, "notes_on_the_results": {"notes": ["Without the coupling, neither edge is a threefold level that lies clear of the other bands, so no split-off energy is given.", "The remaining notes are on the crystal's structure and ground state.", "Its volume ends 7% smaller and its cell's a ends 6% shorter than in the measured structure from which it began. The calculation leaves out thermal and zero-point expansion."]}, "run_times": {"this_property": ["r²SCAN single point, 2 runs (60 atoms): 9 s (16 k-points) and 42 s (64 k-points) on 16 vCPUs (Intel Xeon).", "r²SCAN single point with band energies, 3 runs (60 atoms, 16 k-points): from 14 s (bands at 15 k-points) to 62 s (bands at 80 k-points) on 16 vCPUs (Intel Xeon), summing to 99 s.", "r²SCAN+SOC single point with band energies (60 atoms, 16 k-points, with a search for the band edges over many further k-points): 35 s on 16 vCPUs (Intel Xeon).", "Together these used 49 vCPU-minutes."]}}